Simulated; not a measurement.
{"formula": "KBe4SbO7", "space_group": "P6_3mc", "property": "electric field gradients and quadrupole couplings", "method": {"name": "r²SCAN", "program": "dft", "known_error": "In our tests on 74 crystals, 83 quadrupole couplings of various elements lay typically 10% from the measured ones, and within 25% four times in five, though small ones can be far off."}, "notes": ["The gradients are for atoms at rest. Vzz is the tensor's principal value of largest size. A coupling is the size of eQVzz/h, for the isotope's tabulated quadrupole moment Q (Stone, IAEA, INDC(NDS)-0833, 2021). A site's number counts its element's sites in the structure's order.", "Spin–orbit coupling is left out, which can move the gradients at and beside Sb. In our tests it moved some heavy elements' by next to nothing, and Bi's in Bi₂Se₃ by over half.", "The remaining notes are on the crystal's structure and ground state.", "The gap in r²SCAN is typically 20 to 30% too narrow, by our tests."], "caution": "Some of these results are doubtful; see the notes after them.", "values": {"sites": {"K": {"Vzz_1e21_V_per_m2": 0.033, "asymmetry": 0.0, "isotope": "39K", "quadrupole_coupling_size_MHz": 0.048, "highest_NQR_line_MHz": 0.024}, "Be1": {"Vzz_1e21_V_per_m2": 0.065, "asymmetry": 0.0, "isotope": "9Be", "quadrupole_coupling_size_MHz": 0.083, "highest_NQR_line_MHz": 0.042}, "Be2": {"Vzz_1e21_V_per_m2": 0.066, "asymmetry": 0.21, "isotope": "9Be", "quadrupole_coupling_size_MHz": 0.085, "highest_NQR_line_MHz": 0.043}, "Sb": {"Vzz_1e21_V_per_m2": -0.28, "asymmetry": 0.0, "Vzz_axis": "along c", "isotope": "121Sb", "quadrupole_coupling_size_MHz": 3.61, "highest_NQR_line_MHz": 1.08}, "O1": {"Vzz_1e21_V_per_m2": -0.038, "asymmetry": 0.0, "isotope": "17O", "quadrupole_coupling_size_MHz": 0.024, "highest_NQR_line_MHz": 0.007}, "O2": {"Vzz_1e21_V_per_m2": 8.51, "asymmetry": 0.87, "isotope": "17O", "quadrupole_coupling_size_MHz": 5.27, "highest_NQR_line_MHz": 1.42}, "O3": {"Vzz_1e21_V_per_m2": 8.51, "asymmetry": 0.87, "isotope": "17O", "quadrupole_coupling_size_MHz": 5.27, "highest_NQR_line_MHz": 1.42}}}, "structure": {"cell": {"a": 5.479, "c": 8.936}, "sites": [["K", "2b", "1/3", "2/3", 0], ["Be", "2a", 0, 0, 0.0639], ["Be", "6c", 0.1659, 0.8341, 0.3119], ["Sb", "2b", "1/3", "2/3", 0.6248], ["O", "2a", 0, 0, 0.25], ["O", "6c", 0.1616, 0.8384, 0.4967], ["O", "6c", 0.4956, 0.5044, 0.2535]], "relaxed_in": "r²SCAN", "starting_structure": "a guess, made by putting other elements into another crystal's structure, and relaxing or resizing it with learned potentials"}, "ground_state": {"method": "r²SCAN", "program": "dft", "energy_above_hull_meV_per_atom": 0, "magnetic_order": "none"}, "notes_on_the_results": {"notes": ["By Löwdin's projections, Sb's p orbital along the axis of Vzz holds 0.58 electrons, and the two across it 0.58 each on average. These counts move charge from anions to cations, so they compare only between sites with like neighbours, and to about 0.03 electron. In our tests an imbalance of under 0.2 electron followed the gradient poorly.", "Where the asymmetry is near 1, Vzz's sign and axis say little."]}, "run_times": {"this_property": ["r²SCAN single point with electric field gradients (26 atoms, 245 k-points): 24 s on 4 vCPUs (Intel Xeon).", "r²SCAN single point (26 atoms, 245 k-points): 37 s on 4 vCPUs (Intel Xeon).", "Together these used 4.1 vCPU-minutes."]}}